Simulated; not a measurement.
{"formula": "Co2FeS4", "space_group": "Fd-3m", "property": "electric field gradients and quadrupole couplings", "method": {"name": "r²SCAN", "program": "dft", "known_error": "In our tests on 74 crystals, none a known magnet or with a U, 83 quadrupole couplings lay typically 10% from the measured ones, but small ones can be far off, and in four salts with nearly degenerate d orbitals Fe's Mössbauer splittings were mostly 1.6 to 3 times too large."}, "notes": ["The gradients are for atoms at rest. Vzz is the tensor's principal value of largest size. A coupling is the size of eQVzz/h, for the isotope's tabulated quadrupole moment Q (Stone, IAEA, INDC(NDS)-0833, 2021).", "The gradients are those of the magnetic state, whose order, uneven filling of the orbitals or slight distortion can give a site a gradient or an asymmetry that the structure's symmetry forbids. Where it makes a site's atoms differ, the largest is given. An NQR line leaves out the hyperfine field of that order, which would split it.", "The remaining notes are on the crystal's structure and ground state.", "r²SCAN's large moments can open a gap in a chalcogenide or pnictide of Fe, Co or Ni that is really a metal, as FeSe is, though a real gap may also be over twice as wide.", "r²SCAN can choose the wrong magnetic order, or give one to a crystal that really has none."], "caution": "Some of these results are doubtful; see the notes after them.", "values": {"sites": {"Co": {"Vzz_1e21_V_per_m2": -2.15, "asymmetry": 0.1, "Vzz_axis": "along ⟨111⟩", "isotope": "59Co", "quadrupole_coupling_size_MHz": 21.8, "highest_NQR_line_MHz": 4.66}, "Fe": {"Vzz_1e21_V_per_m2": 13.3, "asymmetry": 0.0}, "S": {"Vzz_1e21_V_per_m2": 0.24, "asymmetry": 0.92, "isotope": "33S", "quadrupole_coupling_size_MHz": 0.404, "highest_NQR_line_MHz": 0.229}}}, "structure": {"origin_choice": 2, "cell": {"a": 9.522}, "sites": [["Co", "16c", 0, 0, 0], ["Fe", "8b", 0.375, 0.375, 0.375], ["S", "32e", 0.2371, 0.2371, 0.2371]], "relaxed_in": "r²SCAN", "starting_structure": "a calculated one from the Open Quantum Materials Database"}, "ground_state": {"method": "r²SCAN", "program": "dft", "energy_above_hull_meV_per_atom": 21, "magnetic_order": "antiferromagnetic", "kind_of_order_is_decided_in_this_method": false}, "notes_on_the_results": {"notes": ["Among the atoms of Co, Vzz lies along 4 different directions.", "By Löwdin's projections, Co's d orbitals hold 7.76 electrons, and dxy + dx²−y² − (dxz + dyz)/2 − dz² is −0.03, with z along the axis of Vzz. These counts move charge from anions to cations, so they compare only between sites with like neighbours, and to about 0.03 electron. A positive imbalance makes Vzz more positive, but uneven p orbitals, which aren't counted, often outweigh it.", "Where the asymmetry is near 1, Vzz's sign and axis say little.", "The remaining notes are on the crystal's structure and ground state.", "The magnetic order is undecided, since the states that were compared may fill their orbitals differently.", "A distortion to a lower symmetry strains the crystal by up to 0.5% and shifts atoms by up to 0.01 Å, which is averaged out in the structure that is given."]}, "run_times": {"this_property": ["r²SCAN single point with electric field gradients (14 atoms, 192 k-points, spin-polarised): 78 s on 4 vCPUs (AMD EPYC).", "r²SCAN single point (14 atoms, 192 k-points, spin-polarised): 77 s on 4 vCPUs (AMD EPYC).", "Together these used 10 vCPU-minutes."]}}